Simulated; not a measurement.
{"formula": "AgAu4Zn8", "space_group": "Pmm2", "property": "orbital make-up of the electronic states", "method": {"name": "r²SCAN, with Löwdin's projections of the states", "program": "our DFT code", "known_error": "In our tests on 61 crystals, our DFT code and VASP agreed within 0.05 eV on a centre and 1 point on a share nine times in ten, but another choice of orbitals often changes a share by 10 to 60% of itself, and typically moves a centre by 0.1 eV, or by 0.3 for an early metal's d and 0.7 for a metal's p."}, "notes": ["Our DFT code projects the states on free atoms' orbitals, made orthogonal by Löwdin's method, and our own script averages over energy, so counts and shares are approximate.", "A shell's centre is the mean energy of the middle 80% of its filled states, over all its element's atoms, and its marks are the means around their 10% and 90% points. Its count includes its share of the bonds, so a formally empty shell has one too.", "In our tests against measurement (in arXiv:1505.05245 and arXiv:2007.11150), r²SCAN put the d states of Zn and Cd 1.6 to 3.2 eV too high.", "Energies are from the Fermi level, and states are counted down to −12 eV, or −17 for Zn 3d. A shell may have gaps between its marks, so its centre is a mean and needn't be a level. Weight in a distant band can pull a mark far out, and the centre too.", "Densities of states are of both spins, and are converged to about 5%, except beside narrow peaks and in dips. Those at the Fermi level are averaged over about 0.1 eV, so beside a steep edge they take in its tail.", "These states are calculated without spin–orbit coupling, which would split Au 5d."], "caution": "Some of these results are doubtful; see the notes after them.", "values": {"filled_shells": {"Ag 4d": {"electrons_per_atom": 9.9, "centre_eV": -5.11, "lower_mark_eV": -6.4, "upper_mark_eV": -3.9}, "Au 5d": {"electrons_per_atom": 9.8, "centre_eV": -5.18, "lower_mark_eV": -7.2, "upper_mark_eV": -3.7}, "Zn 3d": {"electrons_per_atom": 10.0, "centre_eV": -7.86, "lower_mark_eV": -8.4, "upper_mark_eV": -7.0}}, "states_at_the_fermi_level_per_eV_per_atom": 0.25, "mean_states_per_eV_per_atom_in_ranges_from_the_fermi_level": {"−1.5 to 0 eV": 0.28, "−0.3 to 0 eV": 0.26, "0 to 0.3 eV": 0.24, "0 to 1.5 eV": 0.22}, "shares_at_the_fermi_level_percent": {"Au 5d": 8, "Zn 3d": 1, "Ag 4d": 1, "the rest": 90}, "states_at_the_fermi_level_per_eV_per_atom_of_its_element": {"Ag 4d": 0.03, "Au 5d": 0.063, "Zn 3d": 0.005}}, "structure": {"cell": {"a": 2.906, "b": 4.282, "c": 16.521}, "sites": [["Ag", "1a", 0, 0, 0], ["Au", "1a", 0, 0, 0.2697], ["Au", "1b", 0, 0.5, 0.4585], ["Au", "1c", 0.5, 0, 0.7028], ["Au", "1d", 0.5, 0.5, 0.9018], ["Zn", "1a", 0, 0, 0.562], ["Zn", "1a", 0, 0, 0.8446], ["Zn", "1b", 0, 0.5, 0.1067], ["Zn", "1b", 0, 0.5, 0.7502], ["Zn", "1c", 0.5, 0, 0.136], ["Zn", "1c", 0.5, 0, 0.4139], ["Zn", "1d", 0.5, 0.5, 0.3088], ["Zn", "1d", 0.5, 0.5, 0.5997]], "relaxed_in": "r²SCAN", "starting_structure": "a calculated one from the Alexandria database"}, "ground_state": {"method": "r²SCAN", "program": "our DFT code", "energy_above_hull_meV_per_atom": 63, "magnetic_order": "none"}, "notes_on_the_results": {"notes": ["Within 1.5 eV of the Fermi level the density of states, per eV and atom and averaged over about 0.1 eV, is highest (0.34) at −1.40 eV. Within 1.5 eV of the Fermi level it is lowest (0.21) at +0.70 eV.", "The rest of the states lies in shells that aren't named, such as most elements' outer s, or in no orbital, as between the atoms. At the Fermi level it is so large that the named shells are a poor description. Most metals' empty p shells aren't projected on, so their neighbours' counts and shares take in part of that weight."]}, "run_times": {"this_property": ["Our DFT code, r²SCAN single point with density of states (13 atoms, 288 k-points, 1,380-point k-mesh for the density of states): 52 s on 16 vCPUs (AMD EPYC)."]}}